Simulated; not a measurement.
{"formula": "VCr4Ga", "space_group": "C2/m", "property": "magnetic moments under pressure", "method": {"name": "r²SCAN, from cells of slightly less and more volume with the shape and atoms relaxed, at 0 K", "program": "dft", "known_error": "In our tests of r²SCAN on three strongly magnetic metals, the net moment's fall with pressure was within 12% of the measured one in two of them, but three times too small in YFe₂, and in 29 crystals whose d ln m/d ln V was 1 or more, another meta-GGA found no magnetic order in half, and typically differed by a factor of two in the rest."}, "notes": ["r²SCAN can give V, Cr or Mn moments that are too large, or that the real metal lacks, and may then make it far too soft. In one test, on ten metals in which a third or more of the atoms were of those elements and had at least 1 μB, three bulk moduli were 24 to 43% below the measured ones, and the rest within 18%.", "The remaining notes are on the crystal's structure and ground state.", "r²SCAN puts the magnetic metals Cr, Fe and Co too low in energy beside many of their compounds, so one that has been made can seem unstable, most of all where that element is among its competing phases.", "r²SCAN can give a metal moments that are too large, or that the real one lacks, and can choose the wrong order.", "r²SCAN's large moments on Cr made several metals' volumes over 5% too large in our tests."], "structure": {"cell": {"a": 9.458, "b": 3.022, "c": 5.914, "beta": 108.1}, "sites": [["V", "2a", 0, 0, 0], ["Cr", "4i", 0.3261, 0, 0.6689], ["Cr", "4i", 0.331, 0, 0.1597], ["Ga", "2c", 0, 0, 0.5]], "relaxed_in": "r²SCAN", "starting_structure": "a calculated one from the Alexandria database"}, "values": {"log_moment_slope_with_log_volume": 1.68, "hydrostatic_bulk_modulus_GPa": 111}, "ground_state": {"method": "r²SCAN", "program": "dft", "energy_above_hull_meV_per_atom": 39, "magnetic_order": "antiferromagnetic"}, "notes_on_the_results": {"notes": ["With 2% less and more volume (steps of 0.02 in ln V), and the shape and atoms relaxed, in the same magnetic order, the pressure changes by +2.32 and −2.11 GPa, which is a bulk modulus of 111 GPa. Each 1% of volume changes a by 0.37%, b by 0.36% and c by 0.27%, and the angles too.", "The integral of the spin density's size, which is 2.14 μB per atom, changes by −3.44% when squeezed and by +3.28% when stretched, so d ln m/d ln V is 1.68."]}, "run_times": {"this_property": ["r²SCAN relaxation in a fixed cell, 7 runs (12 atoms, 540 k-points, spin-polarised): from 21 s (2 steps) to 73 s (4 steps) on 16 vCPUs, summing to 4.3 min."]}}